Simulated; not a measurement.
{"formula": "SrAu2(SO4)4", "space_group": "C2/c", "property": "surface energy and band edges", "of": {"face": "(1 1 0)", "terminations": ["Au, with O at 0.45 Å beneath it as cut", "2 O, with O at 0.37 Å beneath it as cut"]}, "method": {"name": "r²SCAN on a slab", "program": "dft"}, "notes": ["The cut breaks 6.3 Sr–O (2.48 to 2.66 Å) and 2.1 Au–O (2.00 Å) bonds per nm², for the two new faces together.", "The slab's two sides differ, so its energy and stress are their means, and any pair of numbers is in the order of the terminations.", "The slab is bare and stoichiometric. A learned potential (PET-OMat) chose its cut.", "The values leave out spin–orbit coupling.", "The remaining notes are on the crystal's structure and ground state.", "In our tests on compounds of Rh, Ir, Pd, Pt or Au with oxygen or a halogen, the gap in r²SCAN was typically 30 to 50% narrower than HSE06's, which may itself be too wide."], "caution": "Some of these results are doubtful; see the notes after them.", "structure": {"cell": {"a": 9.8, "b": 15.754, "c": 10.566, "beta": 115.29}, "sites": [["Sr", "4e", 0, 0.371, 0.25], ["Au", "4a", 0, 0, 0], ["Au", "4c", 0.25, 0.25, 0], ["S", "8f", 0.0672, 0.1948, 0.5337], ["S", "8f", 0.2056, 0.4436, 1.005], ["O", "8f", 0.0068, 0.1186, 0.4348], ["O", "8f", 0.0365, 0.2116, 0.8944], ["O", "8f", 0.0584, 0.2643, 0.4418], ["O", "8f", 0.1267, 0.0386, 0.9037], ["O", "8f", 0.1404, 0.428, 0.1013], ["O", "8f", 0.1439, 0.4886, 0.4053], ["O", "8f", 0.1928, 0.3653, 0.9143], ["O", "8f", 0.2119, 0.1768, 0.6465]], "relaxed_in": "r²SCAN", "starting_structure": "a calculated one from the Materials Project", "slab": {"atoms": 138, "thickness_A": 23.2, "surface_cell": {"a": 9.28, "b": 10.57, "gamma": 103.0}}}, "values": {"mean_surface_energy_J_per_m2": null, "ionisation_energy_eV": null, "electron_affinity_eV": null}, "ground_state": {"method": "r²SCAN", "program": "dft", "energy_above_hull_meV_per_atom": 0, "magnetic_order": "none"}, "notes_on_the_results": {"notes": ["As cut, the slab has an electric field inside, from a polar cut or from charge that passes between its sides, and it wasn't relaxed. Another termination of this face needn't have one. Such a field tilts a slab's levels, and makes its energy depend on its thickness. So its figures are unreliable, and none is given as a value."], "on_the_method": {"known_error": "None applies, since it gives no value."}}, "run_times": {"this_property": ["The learned potential PET-OMat, first guess at the structure, which DFT may not use (46 atoms): 22 s on 4 vCPUs (AMD EPYC).", "The learned potential PET-OMat, screening and relaxations of candidate slabs, 8 runs: from 8 s (at most 128 atoms) to 15 min (at most 200 atoms, 8 faces) on 16 vCPUs, summing to 51 min.", "r²SCAN single point, 28 runs: from 15 s (46 atoms, 3×3×3 k-mesh) to 12 min (184 atoms, 24 k-points, cell with vacuum) on 16 vCPUs (AMD EPYC), summing to 95 min.", "r²SCAN single point (230 atoms, 24 k-points, cell with vacuum): 8.7 min on 32 vCPUs (AMD EPYC).", "r²SCAN relaxation in a fixed cell, 2 runs (cell with vacuum): 3.2 min (92 atoms, 4 k-points, 11 steps) and 13 min (138 atoms, 6 k-points, 23 steps) on 16 vCPUs (AMD EPYC).", "r²SCAN single point with band energies, 3 runs: from 12 s (46 atoms, 20 k-points, bands at 1 k-point) to 6.4 min (138 atoms, 9 k-points, bands at 14 k-points, cell with vacuum) on 16 vCPUs (AMD EPYC), summing to 6.8 min.", "HSE06 single point with band energies (46 atoms, 20 k-points, bands at 1 k-point): 35 s on 32 vCPUs (AMD EPYC).", "Together these used 50 vCPU-hours.", "These runs were for 7 cuts of its faces together."]}}